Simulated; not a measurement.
{"formula": "BAs", "space_group": "F-43m", "property": "the optical frequencies, with the atoms that move in each", "method": {"name": "lattice dynamics at Γ, starting from the crystal as relaxed in RPBE", "program": "our DFT code", "run_in": "RPBE", "as_run": ["Our DFT code calculated the vibrations at Γ by perturbation theory in RPBE, for the relaxed crystal."], "in_general": "The harmonic frequencies at the zone centre of the primitive cell are calculated in the ground state's own method and magnetic order, for a metal or an insulator. They leave out the longitudinal shift, anharmonicity and the rest of the zone, so they can't show that a crystal is stable. Against 15 or more crystals' measurements, r²SCAN's and HSE06's highest frequency was typically 2 or 3% off, more if soft. Our DFT code gives the force constants, or VASP the forces on displaced atoms, from which our own scripts take them. The scripts impose the crystal's symmetry and the acoustic sum rule, and find the modes."}, "notes": ["Our DFT code calculated the vibrations at Γ by perturbation theory in RPBE, for the relaxed crystal."], "structure": {"cell": {"a": 4.841}, "sites": [["B", "4a", 0, 0, 0], ["As", "4c", 0.25, 0.25, 0.25]], "relaxed_in": "RPBE", "starting_structure": "a measured one from the Crystallography Open Database"}, "values": {"lowest_optical_vibration_at_Γ_in_cm⁻¹": 670, "highest_vibration_at_Γ_without_the_longitudinal_shift_in_cm⁻¹": 670}, "notes_on_the_results": {"notes": ["Optical vibrations at Γ in cm⁻¹: 670 (×3). Its kinetic energy is 87% B and 13% As. In a polar crystal these are the transverse frequencies.", "Each element's frequency in cm⁻¹, if one of its atoms moved in every primitive cell, all in step, with the other atoms held, as a root mean square over sites and directions: B 626 and As 238. That leaves out the forces between an atom and its own copies, the nearest 3.4 Å away, so an atom that moved alone could be far faster. The root mean square of all the frequencies at Γ, with the three acoustic ones as zero, is 473 cm⁻¹."]}, "run_times": {"this_calculation": ["Our DFT code, RPBE DFPT Γ-point phonons with their ground state (2 atoms, 7×7×7 k-mesh): 3 s on 4 vCPUs (Intel Xeon)."]}}